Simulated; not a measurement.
{"formula": "Mg4PdAu3", "space_group": "R-3m", "property": "electric field gradients and quadrupole couplings", "method": {"name": "r²SCAN", "program": "our DFT code", "known_error": "These runs use's own PAW data, which differ from the ground state's."}, "notes": ["The gradients are for atoms at rest. Vzz is the tensor's principal value of largest size. A coupling is the size of eQVzz/h, for the isotope's tabulated quadrupole moment Q (Stone, IAEA, INDC(NDS)-0833, 2021). A site's number counts its element's sites in the structure's order.", "Spin–orbit coupling is left out, which can move the gradients at and beside Au. In our tests it moved some heavy elements' by next to nothing, and Bi's in Bi₂Se₃ by over half."], "caution": "Some of these results are doubtful; see the notes after them.", "structure": {"cell": {"a": 4.578, "c": 22.526}, "sites": [["Mg", "6c", 0, 0, 0.1241], ["Mg", "6c", 0, 0, 0.3745], ["Pd", "3a", 0, 0, 0], ["Au", "3b", 0, 0, 0.5], ["Au", "6c", 0, 0, 0.2526]], "relaxed_in": "r²SCAN", "starting_structure": "a calculated one from the Alexandria database"}, "values": {"sites": {"Mg1": {"Vzz_1e21_V_per_m2": -0.07, "asymmetry": 0.0, "isotope": "25Mg", "quadrupole_coupling_size_MHz": 0.348, "highest_NQR_line_MHz": 0.104}, "Mg2": {"Vzz_1e21_V_per_m2": 0.15, "asymmetry": 0.0, "isotope": "25Mg", "quadrupole_coupling_size_MHz": 0.7, "highest_NQR_line_MHz": 0.21}, "Pd": {"Vzz_1e21_V_per_m2": -0.35, "asymmetry": 0.0, "isotope": "105Pd", "quadrupole_coupling_size_MHz": 5.52, "highest_NQR_line_MHz": 1.66}, "Au1": {"Vzz_1e21_V_per_m2": 1.42, "asymmetry": 0.0, "Vzz_axis": "along c (towards a neighbouring Mg)", "isotope": "197Au", "quadrupole_coupling_size_MHz": 18.8, "highest_NQR_line_MHz": 9.39}, "Au2": {"Vzz_1e21_V_per_m2": 0.53, "asymmetry": 0.0, "Vzz_axis": "along c (towards a neighbouring Mg)", "isotope": "197Au", "quadrupole_coupling_size_MHz": 6.98, "highest_NQR_line_MHz": 3.49}}}, "ground_state": {"method": "r²SCAN", "program": "our DFT code", "energy_above_hull_meV_per_atom": 0, "magnetic_order": "none"}, "notes_on_the_results": {"notes": ["At Au2, a coarser mesh of k-points changes the gradient by 12%.", "By Löwdin's projections in our DFT code, Au1's d orbitals hold 9.84 electrons, and dxy + dx²−y² − (dxz + dyz)/2 − dz² is 0.00, with z along the axis of Vzz; Au2's d orbitals hold 9.83 electrons, and dxy + dx²−y² − (dxz + dyz)/2 − dz² is 0.00, with z along the axis of Vzz. These counts move charge from anions to cations, so they compare only between sites with like neighbours, and to about 0.03 electron. A positive imbalance makes Vzz more positive, but uneven p orbitals, which aren't counted, often outweigh it.", "The gradient at Pd is what is left of large parts that cancel. In our repeats of gradients over 0.3 × 10²¹ V/m² that passed our other checks, our DFT code's and VASP's sizes differed by over a quarter at 3 of 36 sites of Pd.", "The gradient at Au1 and Au2 is less sure than the known error says. Those of linear gold(I) were 11 to 38% too small, and those of square-planar gold(III) up to 1.9 mm/s off, most of all where the measured one is near zero.", "At Mg1, Mg2 and Pd, a coarser mesh of k-points may change the gradient by up to a quarter, or by 0.04 × 10²¹ V/m² where it is small."]}, "run_times": {"this_property": ["Our DFT code, r²SCAN single point with electric field gradients (8 atoms, 2,916 k-points): 1.9 min on 4 vCPUs (Intel Xeon).", "Our DFT code, r²SCAN single point with electric field gradients on a coarser k-mesh as a check (8 atoms, 1,372 k-points): 43 s on 4 vCPUs (Intel Xeon).", "Our DFT code, r²SCAN single point (8 atoms, 864 k-points): 27 s on 4 vCPUs (AMD EPYC).", "Together these used 12 vCPU-minutes."]}}